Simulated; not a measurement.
{"formula": "Li2GeO3", "space_group": "Cmc2_1", "property": "the elastic constants, and the bulk, shear and Young's moduli", "method": {"name": "small strains, starting from the crystal as relaxed in MS2", "program": "VASP 6.6.1", "run_in": "MS2", "as_run": ["VASP strained the relaxed crystal, in MS2."], "in_general": "The cell is strained slightly along each independent direction, its atoms are relaxed, and the elastic constants are read from the stresses, in the ground state's own method and magnetic order. The moduli are Hill's means for a dense polycrystal at 0 K. They say how a perfect crystal gives at first, and nothing of when it yields or breaks. Our DFT code, VASP or ABINIT gives the forces and stresses, and our own scripts fit the constants to them. Outside our DFT code they also relax the atoms, and they correct VASP's stress for its cutoff."}, "notes": ["VASP strained the relaxed crystal, in MS2."], "structure": {"cell": {"a": 9.593, "b": 5.446, "c": 4.847}, "sites": [["Li", "8b", 0.1755, 0.1572, 0], ["Ge", "4a", 0, 0.3218, 0.491], ["O", "4a", 0, 0.364, 0.8631], ["O", "8b", 0.1542, 0.1814, 0.3966]], "relaxed_in": "MS2", "starting_structure": "a measured one from the Crystallography Open Database"}, "values": {"bulk_modulus_in_GPa": 77, "shear_modulus_in_GPa": 44, "Young's_modulus_in_GPa": 111}, "notes_on_the_results": {"notes": ["Elastic constants in GPa (atoms relaxed under strains of about 1%, x along a and y in the plane of a and b): C₁₁ = 136, C₁₂ = 49.8, C₁₃ = 51.2, C₂₂ = 124, C₂₃ = 48.3, C₃₃ = 140, C₄₄ = 54.1, C₅₅ = 45.6, C₆₆ = 37.9.", "A polycrystal, by Hill's mean: bulk modulus 77.5 GPa, shear modulus 43.8 GPa, Young's modulus 111 GPa, Poisson's ratio 0.26."]}, "run_times": {"this_calculation": ["The learned potential PET-OMat, finite-difference Hessian to precondition DFT's relaxation, 7 runs (12 atoms): 13 to 17 s each on 4 vCPUs (AMD EPYC), summing to 1.9 min.", "VASP, MS2 relaxation in a fixed cell for the elastic constants, 7 runs (12 atoms, 144 k-points): from 2.4 min (2 steps) to 6.3 min (5 steps) on 16 vCPUs, summing to 35 min.", "Together these used 9.4 vCPU-hours."]}}